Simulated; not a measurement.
{"series": "Core levels of the products of the adsorption of the monoaminosilanes on bare Co(0001)", "what_changes": "the amino group", "about": "These values are gathered from the members' own records, and the series may have further members that aren't given here. A pair of members is compared in the methods that have both. The methods disagree on it if two put it in opposite orders, each by more than any stated margin, and it's otherwise too close to tell if one is within that margin. Signs are counted likewise. A percentage is null where the mean size is within the margin. Agreement between methods doesn't show that they're right.", "quantities": [{"quantity": "Si 2p3/2 binding energy from the Fermi level, in eV", "methods_and_checks": ["Plane-wave PAW DFT in VASP 6.6.1, as the difference of total energies with and without a core hole, corrected on a surface for the hole's periodic images. Each functional takes the same structure, which r²SCAN+rVV10 in our DFT code relaxed, mostly from a learned potential's proposal. Each element's binding energies are tied to one measured line, so the functionals' agreement on their size shows little, and it's their changes between members that test them. The runs have a frozen core, and on our test molecules r²SCAN's 2p shifts of Al, Si, P and S were on average 6 to 7% larger than all-electron PySCF's, by up to 0.6 eV, and some metals' were off by as large a share or more. A small shift whose initial- and final-state parts nearly cancel can be off by a larger one. A member with unlike atoms of an element gives the sort that its note names. Unless the quantity names an element, that atom can be of another element from one member to the next, as the one that binds comes first. Outside metals each face has its own zero, its vacuum level, so a change of binding energy between faces includes that of their potentials, and spectra wouldn't show it as it stands. Members can differ in their site and coverage, and their own records have the known errors."], "members": [{"member": "SiH3(NiPr2)", "note": "2p3/2 of Si in C6H15NSi, bonded to H and N, and to 3 Co of the surface; its sort is unchecked against measurements", "r²SCAN": 99.71, "RPBE": 99.76, "PBEsol": 99.81}, {"member": "SiH3(NSi2H6)", "note": "2p3/2 of Si in H8NSi3, bonded to 2 H and N, and to 3 Co of the surface; its sort is unchecked against measurements", "r²SCAN": 100.03, "RPBE": 100.08, "PBEsol": 100.09}], "agreement": {"margin": 0.1, "all methods": {"on_each_member's_sign": {"agree": 2, "disagree": 0}, "on_each_pair's_order": {"agree": 1, "disagree": 0}}, "RPBE against r²SCAN": {"on_each_member's_sign": {"agree": 2, "disagree": 0}, "on_each_pair's_order": {"agree": 1, "disagree": 0}, "mean_difference": 0.05, "mean_absolute_difference_as_percent_of_the_mean_size": 0.1, "mean_absolute_difference_in_changes_between_members_as_percent_of_their_mean_size": 0.0}, "PBEsol against r²SCAN": {"on_each_member's_sign": {"agree": 2, "disagree": 0}, "on_each_pair's_order": {"agree": 1, "disagree": 0}, "mean_difference": 0.08, "mean_absolute_difference_as_percent_of_the_mean_size": 0.1, "mean_absolute_difference_in_changes_between_members_as_percent_of_their_mean_size": 12.5}}}, {"quantity": "shift of the named atom's line from the free molecule's, in eV", "methods_and_checks": ["Plane-wave PAW DFT in VASP 6.6.1, as the difference of total energies with and without a core hole, corrected on a surface for the hole's periodic images. Each functional takes the same structure, which r²SCAN+rVV10 in our DFT code relaxed, mostly from a learned potential's proposal. Each element's binding energies are tied to one measured line, so the functionals' agreement on their size shows little, and it's their changes between members that test them. The runs have a frozen core, and on our test molecules r²SCAN's 2p shifts of Al, Si, P and S were on average 6 to 7% larger than all-electron PySCF's, by up to 0.6 eV, and some metals' were off by as large a share or more. A small shift whose initial- and final-state parts nearly cancel can be off by a larger one. A member with unlike atoms of an element gives the sort that its note names. Unless the quantity names an element, that atom can be of another element from one member to the next, as the one that binds comes first. Outside metals each face has its own zero, its vacuum level, so a change of binding energy between faces includes that of their potentials, and spectra wouldn't show it as it stands. Members can differ in their site and coverage, and their own records have the known errors."], "members": [{"member": "SiH3(NiPr2)", "note": "2p3/2 of Si in C6H15NSi, bonded to H and N, and to 3 Co of the surface; counted from free SiH3(NiPr2)'s Si bonded to 3 H and N; its sort is unchecked against measurements", "r²SCAN": -1.68, "RPBE": -1.81, "PBEsol": -1.47}, {"member": "SiH3(NSi2H6)", "note": "2p3/2 of Si in H8NSi3, bonded to 2 H and N, and to 3 Co of the surface; counted from free SiH3(NSi2H6)'s Si bonded to 3 H and N; its sort is unchecked against measurements", "r²SCAN": -2.11, "RPBE": -2.22, "PBEsol": -1.91}], "agreement": {"margin": 0.1, "all methods": {"on_each_member's_sign": {"agree": 2, "disagree": 0}, "on_each_pair's_order": {"agree": 1, "disagree": 0}}, "RPBE against r²SCAN": {"on_each_member's_sign": {"agree": 2, "disagree": 0}, "on_each_pair's_order": {"agree": 1, "disagree": 0}, "mean_difference": -0.12, "mean_absolute_difference_as_percent_of_the_mean_size": 6.3, "mean_absolute_difference_in_changes_between_members_as_percent_of_their_mean_size": 4.7}, "PBEsol against r²SCAN": {"on_each_member's_sign": {"agree": 2, "disagree": 0}, "on_each_pair's_order": {"agree": 1, "disagree": 0}, "mean_difference": 0.205, "mean_absolute_difference_as_percent_of_the_mean_size": 10.8, "mean_absolute_difference_in_changes_between_members_as_percent_of_their_mean_size": 2.3}}}, {"quantity": "N 1s binding energy from the Fermi level, in eV", "methods_and_checks": ["Plane-wave PAW DFT in VASP 6.6.1, as the difference of total energies with and without a core hole, corrected on a surface for the hole's periodic images. Each functional takes the same structure, which r²SCAN+rVV10 in our DFT code relaxed, mostly from a learned potential's proposal. Each element's binding energies are tied to one measured line, so the functionals' agreement on their size shows little, and it's their changes between members that test them. The runs have a frozen core, and on our test molecules r²SCAN's 2p shifts of Al, Si, P and S were on average 6 to 7% larger than all-electron PySCF's, by up to 0.6 eV, and some metals' were off by as large a share or more. A small shift whose initial- and final-state parts nearly cancel can be off by a larger one. A member with unlike atoms of an element gives the sort that its note names. Unless the quantity names an element, that atom can be of another element from one member to the next, as the one that binds comes first. Outside metals each face has its own zero, its vacuum level, so a change of binding energy between faces includes that of their potentials, and spectra wouldn't show it as it stands. Members can differ in their site and coverage, and their own records have the known errors."], "members": [{"member": "SiH3(NiPr2)", "note": "1s of N in C6H15NSi, bonded to 2 C and Si; its own record has a doubt; its sort is unchecked against measurements. With a hole in every cell the work function is under 2 eV, so the species probably draws too many electrons.", "r²SCAN": 398.27, "RPBE": 398.31, "PBEsol": 398.4}, {"member": "SiH3(NSi2H6)", "note": "1s of N in H8NSi3, bonded to 3 Si, and to Co of the surface; its sort is unchecked against measurements", "r²SCAN": 397.2, "RPBE": 397.24, "PBEsol": 397.39}], "agreement": {"margin": 0.1, "all methods": {"on_each_member's_sign": {"agree": 2, "disagree": 0}, "on_each_pair's_order": {"agree": 1, "disagree": 0}}, "RPBE against r²SCAN": {"on_each_member's_sign": {"agree": 2, "disagree": 0}, "on_each_pair's_order": {"agree": 1, "disagree": 0}, "mean_difference": 0.04, "mean_absolute_difference_as_percent_of_the_mean_size": 0.0, "mean_absolute_difference_in_changes_between_members_as_percent_of_their_mean_size": 0.0}, "PBEsol against r²SCAN": {"on_each_member's_sign": {"agree": 2, "disagree": 0}, "on_each_pair's_order": {"agree": 1, "disagree": 0}, "mean_difference": 0.16, "mean_absolute_difference_as_percent_of_the_mean_size": 0.0, "mean_absolute_difference_in_changes_between_members_as_percent_of_their_mean_size": 5.6}}}, {"quantity": "shift from the substrate's own line, of a surface atom that the species has changed, in eV", "methods_and_checks": ["Plane-wave PAW DFT in VASP 6.6.1, as the difference of total energies with and without a core hole, corrected on a surface for the hole's periodic images. Each functional takes the same structure, which r²SCAN+rVV10 in our DFT code relaxed, mostly from a learned potential's proposal. Each element's binding energies are tied to one measured line, so the functionals' agreement on their size shows little, and it's their changes between members that test them. The runs have a frozen core, and on our test molecules r²SCAN's 2p shifts of Al, Si, P and S were on average 6 to 7% larger than all-electron PySCF's, by up to 0.6 eV, and some metals' were off by as large a share or more. A small shift whose initial- and final-state parts nearly cancel can be off by a larger one. A member with unlike atoms of an element gives the sort that its note names. Unless the quantity names an element, that atom can be of another element from one member to the next, as the one that binds comes first. Outside metals each face has its own zero, its vacuum level, so a change of binding energy between faces includes that of their potentials, and spectra wouldn't show it as it stands. Members can differ in their site and coverage, and their own records have the known errors."], "members": [{"member": "SiH3(NiPr2)", "note": "2p3/2 of surface Co bonded to H and 9 Co, and to Si of the species; its own record has a doubt; its sort is unchecked against measurements", "r²SCAN": -0.04, "RPBE": 0.0, "PBEsol": -0.03}, {"member": "SiH3(NSi2H6)", "note": "2p3/2 of surface Co bonded to 9 Co, and to N and 3 Si of the species; its own record has a doubt; its sort is unchecked against measurements", "r²SCAN": 0.06, "RPBE": -0.01, "PBEsol": -0.02}], "agreement": {"margin": 0.1, "all methods": {"on_each_member's_sign": {"agree": 0, "disagree": 0, "too_close_to_tell": 2}, "on_each_pair's_order": {"agree": 0, "disagree": 0, "too_close_to_tell": 1}}, "RPBE against r²SCAN": {"on_each_member's_sign": {"agree": 0, "disagree": 0, "too_close_to_tell": 2}, "on_each_pair's_order": {"agree": 0, "disagree": 0, "too_close_to_tell": 1}, "mean_difference": -0.015, "mean_absolute_difference_as_percent_of_the_mean_size": null, "mean_absolute_difference_in_changes_between_members_as_percent_of_their_mean_size": null}, "PBEsol against r²SCAN": {"on_each_member's_sign": {"agree": 0, "disagree": 0, "too_close_to_tell": 2}, "on_each_pair's_order": {"agree": 0, "disagree": 0, "too_close_to_tell": 1}, "mean_difference": -0.035, "mean_absolute_difference_as_percent_of_the_mean_size": null, "mean_absolute_difference_in_changes_between_members_as_percent_of_their_mean_size": null}}}]}